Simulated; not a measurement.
{"formula": "BaCa2MgCl8", "space_group": "P2/m", "property": "spin–orbit splittings at the band edges", "method": {"name": "r²SCAN with spin–orbit coupling", "program": "dft", "known_error": "In our tests on 11 semiconductors with no atom heavier than tellurium, r²SCAN's split-off energies were typically 5% under the measured ones (in Carrier and Wei, arXiv:cond-mat/0403409), while its gaps are usually too narrow, and its spin splittings have had only one test against measurement (Sakano et al., arXiv:1205.3005)."}, "notes": ["The bands, and so the gap, were made self-consistent with spin–orbit coupling, with no atom moved.", "The crystal has an inversion, which with time reversal keeps every level twofold, so no band's spins are split.", "Coordinates of k are in the reciprocal axes of the conventional cell.", "The remaining notes are on the crystal's structure and ground state.", "The gap of a halide in r²SCAN+rVV10 is typically 25 to 35% too narrow, by our tests."], "structure": {"cell": {"a": 6.209, "b": 8.434, "c": 6.385, "beta": 91.03}, "sites": [["Ba", "1a", 0, 0, 0], ["Ca", "2l", 0.5, 0.2659, 0.5], ["Mg", "1b", 0, 0.5, 0], ["Cl", "2m", 0.2692, 0, 0.6162], ["Cl", "2n", 0.2493, 0.5, 0.6733], ["Cl", "4o", 0.238, 0.2909, 0.155]], "relaxed_in": "r²SCAN+rVV10", "starting_structure": "a calculated one from the Alexandria database"}, "values": {"r²SCAN_gap_without_the_coupling_eV": 5.59, "r²SCAN_gap_with_the_coupling_eV": 5.59, "valence_top_at": "zone-boundary point k = (0.5, 0, 0)", "conduction_bottom_at": "Γ", "valence_spin_splitting_meV": 0, "valence_spin_splitting_coefficient_α_eV_Å": 0, "conduction_spin_splitting_meV": 0, "conduction_spin_splitting_coefficient_α_eV_Å": 0}, "ground_state": {"method": "r²SCAN+rVV10", "program": "dft", "energy_above_hull_meV_per_atom": 72, "magnetic_order": "none"}, "notes_on_the_results": {"notes": ["Without the coupling, neither edge is a threefold level that lies clear of the other bands, so no split-off energy is given."]}, "run_times": {"this_property": ["r²SCAN single point, 2 runs (12 atoms): 5 s (36 k-points) and 11 s (108 k-points) on 4 vCPUs (AMD EPYC).", "r²SCAN single point with band energies (12 atoms, 36 k-points, bands at 89 k-points): 7 s on 16 vCPUs (AMD EPYC).", "r²SCAN single point with band energies, 2 runs (12 atoms, 36 k-points): 5 s (bands at 10 k-points) and 11 s (bands at 30 k-points) on 4 vCPUs (AMD EPYC).", "r²SCAN+SOC single point with band energies (12 atoms, 36 k-points, with a search for the band edges over many further k-points): 16 s on 16 vCPUs (Intel Xeon).", "Together these used 8.3 vCPU-minutes."]}}